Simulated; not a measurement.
{"formula": "OsClF3", "space_group": "P-1", "property": "Bader charges", "method": {"name": "r²SCAN+rVV10, with Bader's analysis of the density", "program": "our DFT code", "known_error": "In our tests on over 100 crystals, our DFT code's and VASP's mean charges of an element differed by 0.01 e in the median, and by about 0.3 e at most, in perchlorates, where our DFT code's match a calculation with all the electrons."}, "notes": ["Sites are numbered by element in the order of the structure's list, and are given only where an element's atoms differ by 0.05 e or more.", "A Bader charge is not an oxidation state: in a salt it's usually smaller, and in an alloy it also counts how the atoms share the space.", "Our own script averages the atoms' charges, and gives any maximum of the density on a bond between two like atoms of a non-metal or metalloid to those atoms.", "The values leave out spin–orbit coupling.", "The remaining notes are on the crystal's structure and ground state.", "Without a U, the gap in r²SCAN+rVV10 of a compound with moments on an open d shell can be several times too narrow.", "The magnetic orders were compared without spin–orbit coupling, which is strong on Os, and can change which is lowest.", "r²SCAN+rVV10 can choose the wrong magnetic order, or give one to a crystal that really has none."], "caution": "The crystal's structure or ground state is in some doubt; see the notes after the results.", "structure": {"cell": {"a": 5.347, "b": 5.421, "c": 5.849, "alpha": 95.35, "beta": 102.18, "gamma": 92.27}, "sites": [["Os", "2i", 0.2071, 0.0524, 0.0747], ["Cl", "2i", 0.1785, 0.2716, 0.4017], ["F", "2i", 0.2311, 0.3371, 0.9224], ["F", "2i", 0.2845, 0.7753, 0.2366], ["F", "2i", 0.352, 0.8815, 0.8262]], "relaxed_in": "r²SCAN+rVV10", "starting_structure": "a calculated one from the Alexandria database"}, "values": {"mean_charges_e": {"Os": 1.95, "Cl": -0.23, "F": -0.58}, "charges_of_unlike_sites_e": {"F1": -0.55, "F2": -0.55, "F3": -0.63}, "mean_basin_volumes_Å3": {"Os": 12.3, "Cl": 27.4, "F": 14.2}}, "ground_state": {"method": "r²SCAN+rVV10", "program": "our DFT code", "energy_above_hull_meV_per_atom": 29, "magnetic_order": "antiferromagnetic"}, "notes_on_the_results": {"notes": ["The remaining notes are on the crystal's structure and ground state.", "The crystal's relaxation moved far from the starting structure."]}, "run_times": {"this_property": ["Our DFT code, r²SCAN+rVV10 single point with Bader charges (20 atoms, 144 k-points, spin-polarised): 52 s on 16 vCPUs (Intel Xeon)."]}}